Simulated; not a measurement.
{"what": "the Si 2p, Hf 4f and O 1s XPS lines at a defect", "defect": "a vacancy of O", "place": "1.0 Å into the amorphous SiO₂ from interface 2, the first interface of SiO₂ with HfO₂", "stack": "HfO₂/SiO₂ on Si(110)", "series": ["XPS lines: the O vacancy in a stack of HfO₂/SiO₂ on Si(110), by its depth at interface 2, the first interface of SiO₂ with HfO₂"], "model": "The clean cell has 290 atoms and is 10.9 × 11.5 Å in the plane. It repeats 15 Å of Si, 5 Å of amorphous SiO₂, 10 Å of amorphous HfO₂ and 5 Å of amorphous SiO₂, with no vacuum. The cell is a periodic stack of 15 Å of Si(110), at its own r²SCAN lattice in the plane, and 10 Å of amorphous HfO₂, of about 8.9 g/cm³, with 5 Å of amorphous SiO₂ between them on each side. The channel's two faces have 20 Si–O and 4 Si–H bonds. The film has just enough oxygen to close every shell. The learned potentials NEP89 and PET-MAD melted the film and cooled it over about 160 ps, with restraints that kept the faces' chosen bonds, the layers and a small dipole, and kept it from crystallising. It was chosen from several such quenches for a clean gap and a weak field in the channel, in r²SCAN. r²SCAN made and undid 24 defects in it, to let it settle, and relaxed its atoms and its period. A real interface has many local structures, and this is only one model.", "method": "XPS binding energies by ΔSCF in VASP 6.6.1, with plane waves to 420 eV and PAW potentials, in the screened hybrid HSE06, the meta-GGA r²SCAN and the GGA PBEsol, each self-consistent. A binding energy is the total energy with one core electron taken from one atom, less the ground state's, with the atoms held. The valence electrons relax about the hole. The hole is spherical and has no spin, and the other core electrons are frozen, so there are no multiplets, spin–orbit splittings, satellites or widths. The structures were relaxed beforehand in our DFT code's HSE06. The runs have the one k-point (¼, ¼, ¼). The electron leaves the cell, and the hole's periodic images are removed by this study's own solution of Komsa and Pasquarello's model, with the layers' calculated optical permittivities. That leaves a lone hole at its nearest interface, with the thick layer on each side going on for ever, and with any layer of under 8.5 Å between them as it is. No layer has free carriers. The defect has the lowest form that a search found near its site, from starts that were built by rule or proposed by learned potentials. It's named as it was built, and its bonds show what it became. Only a few of the added and near atoms have a hole. Most near ones were picked for a bond to an added atom or for the largest change of their potential in our DFT code, so they aren't typical. Each charge has the spin that a search for lower electronic states found in our DFT code, and keeps it with the hole. Of the charges that stayed at the defect, those given are up to three that HSE06 has lowest as the Fermi level crosses the gap of Si, with the one at its top, and the neutral one of a bare O vacancy. None under −4 was tried, and those over +4 only for some impurities and added protons. The defect's own images are removed by that model too, with static permittivities, and its cell is lined up with the clean stack at the far atoms. The PAW files are H, Hf_sv_GW, O and Si_GW. VASP's warning from BRMIX comes once, as a charged cell's run starts from neutral atoms' densities, and is harmless there. Where mixing didn't settle, a run went on by direct minimisation, and any error from FEXCP is that first try's.", "known_errors": "Against measurements, this study's HSE06 values (r²SCAN's at metals) were off on average by 0.32 eV (28.4%) in 55 shifts of atoms at interfaces or defects (with the right sign in 50 of the 51 of 0.3 eV or more), 0.33 eV (12.1%) in 16 shifts between layers (with the right sign in 16 of the 16 of 0.3 eV or more) and 0.42 eV (42% of a typical shift of 1 eV) in 38 lines counted from another element's or from a metal's Fermi level. Our marks are 25% with nine right signs in ten for each of the first two groups, and 0.5 eV for the third. By those, the first misses. Without GeO₂'s values, whose miss led us to change Ge's PAW file, the first group was 0.29 eV (26.6%) off, and the first misses. 49 more measured values have no calculated one. A measured peak's assignment to a bonding is itself often inferred, and some were measured on another shell, as Ga's and Ge's 3d. Of the shifts in the first two groups, Si's 36 were 0.20 eV (10.8%) off; O's 12 were 0.50 eV (32.1%) off. As a test of the frozen core, HSE06's shifts between gas molecules were set against all-electron ΔSCF in PySCF: Si 2p was, on average over 5 shifts, 0.26 eV (12%) too large; Hf 4f was, on average over 3 shifts, 0.29 eV (21%) too large; O 1s was, on average over 15 shifts, 0.02 eV (1%) off. In r²SCAN, a cell of twice the area moved six shifts in three clean stacks by up to 0.04 eV (4% of a shift of 1 eV), and a 4 × 4 mesh of k-points by up to 0.01. A shift between two layers includes this model's interface dipole. Its error can only be judged from the band offsets, which have the functional's own error too. In our DFT code's HSE06 its barrier for holes from Si into amorphous SiO₂, as a mean over its interfaces, is 0.91 eV (20%) under the median of 4 laboratories' measurements. In our DFT code's HSE06 its barrier for holes from amorphous HfO₂ into amorphous SiO₂, as a mean over its interfaces, is 0.26 eV (25%) under the median of 2 laboratories' measurements. Over this study's defects the size checks average 0.02, 0.03 and 0.07 eV at charges 0, ±1 and ±2 (about 9, 3 and 6% of the initial-state changes), though far-reaching forms have none. At ±3 and ±4, where few have one, the correction for the defect's images averages 0.4 eV (25%). No higher charge has one, so those are the least sure. ", "notes": ["A hole and its periodic images can pull an empty level under the filled ones, and the lowest state then has electrons in that level, which sudden photoemission need not put there. Where that happened or was likely, or the run didn't settle, the value is instead that of the state which direct minimisation reaches from the ground state's orbitals, with no empty bands, of which VASP warns. That is so in HSE06, r²SCAN and PBEsol for Hf260 in the clean stack, Hf265 in the clean stack, Hf255 in the clean stack and Hf227 in charge 0.", "No value is given where a run didn't converge or gave no result. That is so in HSE06, r²SCAN and PBEsol for Hf227 in the clean stack."], "conventions": "A shift is positive where the binding energy is higher, and counts from a layer's mean line in the clean stack: Si 2p from that of the Si, Hf 4f from that of the amorphous HfO₂ and O 1s from that of the amorphous SiO₂ between interfaces 1 and 2. A mean line is that of the layer's regular inner atoms, with their mean initial state and the mean screening of up to three of them. A shift's initial-state part is that of the core's Kohn–Sham level in the ground state, and its final-state part is the rest, which comes from how the hole is screened. Each binding energy is calculated as a difference from the same line in a gas, and put on an absolute scale by the measured Si 2p at 107.3 eV in SiH₄ (as given in Ozaki, arXiv:1607.05544, 2016) and O 1s at 539.9 eV in H₂O (as given in Huang, J. Chem. Theory Comput., 20, 7990, 2024). A shift uses no measured value. The valence edge of Si is its bulk's, at the layer's middle in the clean stack, in each functional's own bands, and a crystal's includes spin–orbit coupling. Its distance from this cell's last filled level is our DFT code's, with r²SCAN's for PBEsol. A measurement from the Fermi level is higher by that level's height over the edge. An IAO charge is an atom's charge in our DFT code's intrinsic atomic orbitals, in HSE06, without the hole. Atoms keep their numbers in the clean stack. A depth counts from the plane that divides two layers, which an interface's own atoms can lie on either side of. Interface 1 is the upper (110) face of Si under SiO₂. Interface 2 is the first interface of SiO₂ with HfO₂. Interface 3 is the second interface of SiO₂ with HfO₂. Interface 4 is the lower (110) face of Si under SiO₂. Added atoms follow the last. A change is an atom's binding energy with the defect, less its own in the clean stack. Places in Å count from the defect's centre, with z across the layers. A size check is what a cell of twice the area, relaxed again, would add to a line's initial-state part, going by the potential at that atom in our DFT code's HSE06. The values don't include it.", "mean_lines_of_the_clean_stack": [{"line": "Si 2p", "layer": "Si", "inner_atoms": 48, "of_which_a_hole_counts_in_the_mean": 1, "shift_eV": "the zero", "Si 2p binding energy from the valence edge of Si, eV": {"HSE06": 99.12, "r²SCAN": 99.26, "PBEsol": 99.57}, "standard_deviation_of_their_initial_state_shifts_in_PBEsol_eV": 0.06, "slope_of_the_layer's_initial_state_shifts_along_z_in_PBEsol_eV_per_nm": 0.02, "part of the line that is screening by the other layers, in the continuum model, eV": 0.03}, {"line": "Si 2p", "layer": "amorphous SiO₂ between interfaces 1 and 2", "inner_atoms": 9, "of_which_a_hole_counts_in_the_mean": 3, "shift_eV": {"HSE06": 3.37, "r²SCAN": 3.46, "PBEsol": 3.07}, "Si 2p binding energy from the valence edge of Si, eV": {"HSE06": 102.49, "r²SCAN": 102.73, "PBEsol": 102.64}, "standard_deviation_of_their_initial_state_shifts_in_PBEsol_eV": 0.2, "slope_of_the_layer's_initial_state_shifts_along_z_in_PBEsol_eV_per_nm": 0.42, "part of the line that is screening by the other layers, in the continuum model, eV": -0.66}, {"line": "O 1s", "layer": "amorphous SiO₂ between interfaces 1 and 2", "inner_atoms": 19, "of_which_a_hole_counts_in_the_mean": 3, "shift_eV": "the zero", "O 1s binding energy from the valence edge of Si, eV": {"HSE06": 531.88, "r²SCAN": 532.19, "PBEsol": 532.32}, "standard_deviation_of_their_initial_state_shifts_in_PBEsol_eV": 0.23, "slope_of_the_layer's_initial_state_shifts_along_z_in_PBEsol_eV_per_nm": 0.42, "part of the line that is screening by the other layers, in the continuum model, eV": -0.62}, {"line": "Hf 4f", "layer": "amorphous HfO₂", "inner_atoms": 14, "of_which_a_hole_counts_in_the_mean": 3, "shift_eV": "the zero", "Hf 4f binding energy from the valence edge of Si, less that of gaseous HfF₄ from the vacuum, eV": {"HSE06": -8.82, "r²SCAN": -8.5, "PBEsol": -8.36}, "standard_deviation_of_their_initial_state_shifts_in_PBEsol_eV": 0.22, "slope_of_the_layer's_initial_state_shifts_along_z_in_PBEsol_eV_per_nm": -0.18, "part of the line that is screening by the other layers, in the continuum model, eV": 0.01}, {"line": "O 1s", "layer": "amorphous HfO₂", "inner_atoms": 29, "of_which_a_hole_counts_in_the_mean": 3, "shift_eV": {"HSE06": -1.73, "r²SCAN": -1.76, "PBEsol": -1.64}, "O 1s binding energy from the valence edge of Si, eV": {"HSE06": 530.15, "r²SCAN": 530.42, "PBEsol": 530.68}, "standard_deviation_of_their_initial_state_shifts_in_PBEsol_eV": 0.32, "slope_of_the_layer's_initial_state_shifts_along_z_in_PBEsol_eV_per_nm": -0.18, "part of the line that is screening by the other layers, in the continuum model, eV": 0.01}, {"line": "Si 2p", "layer": "amorphous SiO₂ between interfaces 3 and 4", "inner_atoms": 11, "of_which_a_hole_counts_in_the_mean": 3, "shift_eV": {"HSE06": 3.28, "r²SCAN": 3.4, "PBEsol": 3.05}, "Si 2p binding energy from the valence edge of Si, eV": {"HSE06": 102.41, "r²SCAN": 102.66, "PBEsol": 102.62}, "standard_deviation_of_their_initial_state_shifts_in_PBEsol_eV": 0.23, "slope_of_the_layer's_initial_state_shifts_along_z_in_PBEsol_eV_per_nm": 0.2, "part of the line that is screening by the other layers, in the continuum model, eV": -0.57}, {"line": "O 1s", "layer": "amorphous SiO₂ between interfaces 3 and 4", "inner_atoms": 14, "of_which_a_hole_counts_in_the_mean": 3, "shift_eV": {"HSE06": -0.12, "r²SCAN": -0.11, "PBEsol": -0.07}, "O 1s binding energy from the valence edge of Si, eV": {"HSE06": 531.76, "r²SCAN": 532.08, "PBEsol": 532.25}, "standard_deviation_of_their_initial_state_shifts_in_PBEsol_eV": 0.2, "slope_of_the_layer's_initial_state_shifts_along_z_in_PBEsol_eV_per_nm": 0.2, "part of the line that is screening by the other layers, in the continuum model, eV": -0.55}], "the_same_atoms_in_the_clean_stack": [{"atom": "Si206", "place": "0.9 Å into the amorphous SiO₂ from interface 2", "bonds_angstrom": {"O122": 1.595, "O217": 1.596, "O243": 1.618, "O153": 1.674}, "iao_charge": 1.77, "Si 2p shift, eV": {"HSE06": 3.66, "r²SCAN": 3.73, "PBEsol": 3.35}, "parts_of_PBEsol's_shift_eV": {"initial_state": 1.44, "final_state": 1.91}}, {"atom": "Hf227", "place": "0.4 Å into the amorphous SiO₂ from interface 2", "bonds_angstrom": {"O176": 1.94, "O169": 2.021, "O122": 2.129, "O140": 2.136, "O172": 2.206, "O153": 2.212}, "iao_charge": 1.65}, {"atom": "O217", "place": "2.3 Å into the amorphous SiO₂ from interface 2", "bonds_angstrom": {"Si206": 1.596, "Si254": 1.625}, "bond_angles_degrees": [127], "iao_charge": -0.9, "O 1s shift, eV": {"HSE06": 0.52, "r²SCAN": 0.5, "PBEsol": 0.48}, "parts_of_PBEsol's_shift_eV": {"initial_state": 0.44, "final_state": 0.04}}, {"atom": "O172", "place": "1.4 Å into the amorphous HfO₂ from interface 2", "bonds_angstrom": {"Hf224": 2.114, "Hf227": 2.206, "Hf184": 2.208, "Hf241": 2.247}, "iao_charge": -0.81, "O 1s shift, eV": {"HSE06": -1.17, "r²SCAN": -1.25, "PBEsol": -1.14}, "parts_of_PBEsol's_shift_eV": {"initial_state": -0.02, "final_state": -1.12}}], "with_the_defect": [{"charge": "0", "net_spin_moment_mu_B": 0, "Fermi levels at which our DFT code's HSE06 has it lowest of the charges that stayed at the defect, in eV over the valence edge of Si where that layer comes nearest, in a gap of 1.13 eV": [0.0, 1.13], "place": "1.0 Å into the amorphous SiO₂ from interface 2", "atoms_with_a_hole": [{"atom": "Si206", "which": "1.4 Å from the defect's centre", "place": "0.9 Å into the amorphous SiO₂ from interface 2", "bonds_angstrom": {"O217": 1.627, "O243": 1.674, "O153": 1.731}, "bond_angles_degrees": [94, 107, 114], "iao_charge": 1.08, "Si 2p shift, eV": {"HSE06": 2.38, "r²SCAN": 2.4, "PBEsol": 2.18}, "parts_of_PBEsol's_shift_eV": {"initial_state": 0.82, "final_state": 1.36}, "change_eV": {"HSE06": -1.29, "r²SCAN": -1.33, "PBEsol": -1.16}, "parts_of_PBEsol's_change_eV": {"initial_state": -0.62, "final_state": -0.54}, "size_check_eV": -0.01}, {"atom": "Hf227", "which": "2.2 Å from the defect's centre", "place": "0.4 Å into the amorphous SiO₂ from interface 2", "bonds_angstrom": {"O176": 1.937, "O169": 1.989, "O153": 2.156, "O140": 2.162, "O172": 2.182}, "iao_charge": 1.51, "Hf 4f shift, eV": {"HSE06": 0.32, "r²SCAN": 0.28, "PBEsol": 0.26}, "parts_of_PBEsol's_shift_eV": {"initial_state": 0.42, "final_state": -0.16}, "size_check_eV": -0.02}, {"atom": "O217", "which": "2.6 Å from the defect's centre", "place": "2.2 Å into the amorphous SiO₂ from interface 2", "bonds_angstrom": {"Si254": 1.617, "Si206": 1.627}, "bond_angles_degrees": [132], "iao_charge": -0.9, "O 1s shift, eV": {"HSE06": -0.11, "r²SCAN": -0.12, "PBEsol": -0.1}, "parts_of_PBEsol's_shift_eV": {"initial_state": 0.09, "final_state": -0.19}, "change_eV": {"HSE06": -0.63, "r²SCAN": -0.62, "PBEsol": -0.58}, "parts_of_PBEsol's_change_eV": {"initial_state": -0.34, "final_state": -0.24}, "size_check_eV": -0.02}, {"atom": "O172", "which": "2.5 Å from the defect's centre", "place": "1.3 Å into the amorphous HfO₂ from interface 2", "bonds_angstrom": {"Hf224": 2.148, "Hf227": 2.182, "Hf184": 2.195, "Hf241": 2.268}, "iao_charge": -0.81, "O 1s shift, eV": {"HSE06": -1.1, "r²SCAN": -1.19, "PBEsol": -1.07}, "parts_of_PBEsol's_shift_eV": {"initial_state": 0.14, "final_state": -1.21}, "change_eV": {"HSE06": 0.06, "r²SCAN": 0.06, "PBEsol": 0.07}, "parts_of_PBEsol's_change_eV": {"initial_state": 0.16, "final_state": -0.09}, "size_check_eV": -0.02}], "near_atoms_angstrom": {"Si206": [1.4, -0.09, 0.08], "Hf227": [-0.12, 2.09, 0.57], "O172": [-0.32, 0.81, 2.32], "O153": [1.94, 1.47, 0.6], "Hf184": [-0.03, -1.36, 2.13], "O243": [1.91, -0.87, 1.48], "O217": [2.27, -0.49, -1.24], "O284": [0.23, -2.68, 0.66], "O176": [0.13, 2.54, -1.3], "O219": [-2.0, -1.09, 1.82], "O140": [-2.24, 2.02, 1.02], "O163": [-2.98, -1.96, -1.22], "Hf241": [-2.55, 0.75, 2.75], "H104": [1.21, 0.33, -3.76], "O169": [0.71, 3.78, 1.2], "Hf275": [-3.39, -2.17, 0.69], "Si225": [3.44, 2.12, 0.61]}, "PBEsol's initial-state changes of the near atoms' lines, with no hole, eV": {"Si206 2p": -0.62, "Hf227 4f": -0.1, "O172 1s": 0.16, "O153 1s": -0.28, "Hf184 4f": -0.1, "O243 1s": -0.21, "O217 1s": -0.34, "O284 1s": 0.08, "O176 1s": 0.1, "O219 1s": 0.02, "O140 1s": -0.05, "O163 1s": 0.02, "Hf241 4f": 0.02, "O169 1s": 0.09, "Hf275 4f": -0.03, "Si225 2p": -0.16}}], "agreement_of_the_functionals_on_the_changes": {"margin": 0.1, "all methods": {"on_each_atom's_sign": {"agree": 2, "disagree": 0, "too_close_to_tell": 1}, "on_each_pair's_order": {"agree": 3, "disagree": 0}}, "r²SCAN against HSE06": {"on_each_atom's_sign": {"agree": 2, "disagree": 0, "too_close_to_tell": 1}, "on_each_pair's_order": {"agree": 3, "disagree": 0}, "mean_difference": -0.01, "mean_absolute_difference_as_percent_of_the_mean_size": 2.5, "mean_absolute_difference_in_changes_between_atoms_as_percent_of_their_mean_size": 3.7}, "PBEsol against HSE06": {"on_each_atom's_sign": {"agree": 2, "disagree": 0, "too_close_to_tell": 1}, "on_each_pair's_order": {"agree": 3, "disagree": 0}, "mean_difference": 0.0633, "mean_absolute_difference_as_percent_of_the_mean_size": 9.6, "mean_absolute_difference_in_changes_between_atoms_as_percent_of_their_mean_size": 8.9}}, "median minutes for one hole on 32 CPUs, with each functional starting from the last one's orbitals": {"PBEsol": 10.3, "r²SCAN": 9.0, "HSE06": 51.3}, "run_times": ["single points of the ground state in VASP, in PBEsol, then r²SCAN, then HSE06, 2 runs (289 to 290 atoms): 5,306 to 6,382 s each on 32 vCPUs (AMD EPYC).", "single points with a core hole in VASP, in PBEsol, then r²SCAN, then HSE06, 22 runs (289 to 290 atoms): 2,918 to 9,476 s each on 32 vCPUs (AMD EPYC, Intel Xeon).", "single points with a core hole and no empty bands in VASP, from PBEsol's ground state, in PBEsol, then r²SCAN, then HSE06, 4 runs (289 to 290 atoms): 10,421 to 23,187 s each on 32 vCPUs (AMD EPYC, Intel Xeon).", "single points with a core hole and no empty bands in VASP, from PBEsol's ground state, in PBEsol, then r²SCAN, 2 runs (290 atoms): 1,884 to 3,234 s each on 32 vCPUs (AMD EPYC, Intel Xeon)."]}